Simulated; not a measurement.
{"formula": "MgMn2V4O12", "space_group": "C2", "property": "effective masses", "method": {"name": "r²SCAN+U without spin–orbit coupling or phonons, as the bare bands' conductivity masses, averaged over each edge's carriers at 300 K", "program": "The DFT code and BoltzTraP2 26.3.1"}, "notes": ["A carrier's mass is the harmonic mean over directions.", "The distance to the next band is the least at one k-point, among the states within 0.1 eV of the edge.", "The moments are held in their order, which a real crystal may have lost at 300 K. Another order, even of nearly the same energy, can halve or double a heavy mass.", "Values are capped at 50 mₑ. A heavier mass is only rough, and the interpolation's noise can make it far too light.", "These masses can depend strongly on the U, and with the same U two codes differed by a quarter in one of our tests. Real carriers in such a crystal may hop as small polarons, which are left out.", "The remaining notes are on the crystal's structure and ground state.", "In our tests on oxides, the gap in r²SCAN with a U missed measured ones by 0.5 eV on average, and was about as often too wide as too narrow.", "r²SCAN+U can choose the wrong magnetic order, or give one to a crystal that really has none."], "caution": "Some of these results are doubtful; see the notes after them.", "values": {"electron_mass_mₑ": 14, "electron_masses_by_direction_mₑ": {"at 18° from [101]": 7.6, "at 19° from [10−1]": 12, "along b": "over 50"}, "electron_density_of_states_mass_mₑ": 9.5, "effective_density_of_conduction_states_at_300_K_per_cm3": 7.3e+20, "distance_to_the_next_conduction_band_of_its_spin_eV": 0.06, "hole_mass_mₑ": 5.4, "hole_masses_by_direction_mₑ": {"at 15° from the normal to the ab plane": 2.8, "at 15° from a": 5.3, "along b": "over 50"}, "hole_density_of_states_mass_mₑ": 5.2, "effective_density_of_valence_states_at_300_K_per_cm3": 2.9e+20, "distance_to_the_next_valence_band_of_its_spin_eV": 0.1}, "structure": {"cell": {"a": 10.759, "b": 8.959, "c": 5.654, "beta": 113.76}, "sites": [["Mg", "2a", 0, -0.0051, 0], ["Mn", "2a", 0, 0.3547, 0], ["Mn", "2b", 0, 0.179, 0.5], ["V", "4c", 0.2055, 0.8512, 0.4476], ["V", "4c", 0.21, 0.6588, 0.9543], ["O", "4c", 0.1079, 0.1617, 0.9134], ["O", "4c", 0.1224, 0.3488, 0.4191], ["O", "4c", 0.126, 0.0193, 0.4134], ["O", "4c", 0.1419, 0.4978, 0.9803], ["O", "4c", 0.1425, 0.8057, 0.1144], ["O", "4c", 0.1491, 0.7348, 0.6238]], "relaxed_in": "r²SCAN+U (U = 1.7 eV on Mn and 1 eV on V)", "starting_structure": "a calculated one from the Materials Project"}, "ground_state": {"method": "r²SCAN+U", "program": "dft", "energy_above_hull_meV_per_atom": 87, "magnetic_order": "antiferromagnetic"}, "notes_on_the_results": {"notes": ["Electrons: 7.59 mₑ at 18° from [101], 12.2 at 19° from [10−1] and 290 along b, with a harmonic mean of 13.8. Their density-of-states mass, with all bands and valleys, is 9.48 mₑ. At the edge's own wavevector, the next band of its spin lies 0.20 eV higher. Among the states within 0.1 eV of the edge, that vertical distance falls to about 0.06 eV.", "Holes: 2.80 mₑ at 15° from the normal to the ab plane, 5.29 at 15° from a and 91 along b, with a harmonic mean of 5.39. Their density-of-states mass, with all bands and valleys, is 5.16 mₑ. At the edge's own wavevector, the next band of its spin lies 0.25 eV lower. Among the states within 0.1 eV of the edge, that vertical distance falls to about 0.10 eV.", "HSE06 puts a band edge in another valley, so the masses may differ from these.", "The gap of these bands, 1.03 eV, is well under HSE06's, 2.28, but HSE06 can overstate the gaps of such compounds, so either may be the nearer.", "The magnetic cell is twice as large as the crystal's primitive cell. That folds the bands, so the next band can be the same one, brought from another wavevector."], "on_the_method": {"known_error": "We have no test on magnets or on bands as narrow as its electrons' and holes', whose masses depend strongly on the functional and the U, and whose real carriers often hop as small polarons."}}, "run_times": {"this_property": ["r²SCAN+U single point with band energies, 5 runs (38 atoms, 84 k-points, spin-polarised): from 68 s (bands at 26 k-points) to 8.5 min (bands at 320 k-points) on 16 vCPUs (AMD EPYC), summing to 22 min.", "BoltzTraP2, band interpolation and Boltzmann transport (38 atoms, 18 bands, 267 irreducible k-points): 7 s on 4 vCPUs (AMD EPYC).", "Together these used 5.9 vCPU-hours."]}}